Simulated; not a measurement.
{"formula": "Hg6As2ICl2", "space_group": "P-1", "property": "relaxed structure and formation energy", "method": {"name": "r²SCAN+rVV10", "program": "dft"}, "notes": ["The values with spin–orbit coupling rest on a further run, with no atom moved. All the others leave it out.", "The hull is built from a list of measured and predicted phases of these elements, in the same method. Most of those were relaxed by a learned potential and then loosely by DFT, which in a few left the potential's cell as it was.", "The states at the Fermi level are averaged over about 0.1 eV.", "A label such as Hg1 counts that element's sites, in the structure's order.", "Our list of phases has no other structure of this formula, so none was compared."], "caution": "Some of these results are doubtful; see the notes after them.", "structure": {"cell": {"a": 4.996, "b": 8.104, "c": 8.977, "alpha": 113.2, "beta": 88.54, "gamma": 108.78}, "sites": [["Hg", "2i", 0.2292, 0.224, 0.3809], ["Hg", "2i", 0.2195, 0.564, 0.3964], ["Hg", "2i", 0.4504, 0.7821, 0.1264], ["As", "2i", 0.2817, 0.9119, 0.4025], ["I", "1a", 0, 0, 0], ["Cl", "2i", 0.2985, 0.5252, 0.8467]], "relaxed_in": "r²SCAN+rVV10", "before_relaxation": {"source": "a calculated one from the Alexandria database", "space_group": "P-1", "cell": {"a": 5.89, "b": 8.275, "c": 8.695, "alpha": 114.91, "beta": 90.43, "gamma": 105.09}, "sites": [["Hg", "2i", 0.2276, 0.2266, 0.3824], ["Hg", "2i", 0.2393, 0.5932, 0.4506], ["Hg", "2i", 0.3136, 0.7457, 0.1288], ["As", "2i", 0.2843, 0.9339, 0.4416], ["I", "1a", 0, 0, 0], ["Cl", "2i", 0.2887, 0.5213, 0.8361]]}}, "values": {"formation_energy_eV_per_atom": -0.254, "energy_above_hull_meV_per_atom": 86, "cohesive_energy_eV_per_atom": 1.59, "band_gap_eV": 0.0, "states_at_fermi_level_per_eV_per_atom": 0.07, "unenhanced_sommerfeld_coefficient_mJ_per_K2_per_mol_of_atoms": 0.15, "density_g_per_cm3": 8.2, "volume_Å3_per_atom": 28.56, "magnetic_order": "none", "formation_energy_with_spin_orbit_eV_per_atom": -0.25, "band_gap_with_spin_orbit_eV": 0.0, "states_at_fermi_level_with_spin_orbit_per_eV_per_atom": 0.07, "dimensions_of_bonding": 3, "is_polar": false, "nearest_neighbours_Å": {"As–As": 2.47, "Hg–Cl": 2.48, "Hg–As": 2.52, "Hg–I": 3.2}, "neighbours": {"Hg1": "2 As at 2.71 and 3.34 Å, 3 Hg (1 at 2.72, 1 at 3.01 and 1 at 3.39 Å) and 1 I at 3.20 Å [1 more As at 3.82 Å]", "Hg2": "1 As at 2.71 Å, 4 Hg at 2.72 to 3.39 Å and 2 Cl at 3.13 and 3.27 Å", "Hg3": "2 Cl at 2.48 and 3.21 Å, 1 As at 2.52 Å, 2 I at 3.20 and 3.71 Å and 1 Hg at 3.50 Å [1 more Cl at 3.83 Å]", "As": "1 As at 2.47 Å and 4 Hg (1 at 2.52, 2 at 2.71 and 1 at 3.34 Å)", "I": "6 Hg (4 at 3.20 and 2 at 3.71 Å)", "Cl": "4 Hg (1 at 2.48 and 3 at 3.13 to 3.27 Å)"}, "lowest_mixture_of_other_formulas": [{"formula": "Hg15As8Cl12", "space_group": "P2_1/c", "share_of_atoms": 0.53, "formation_energy_eV_per_atom": -0.526, "structure_is_from": "the Materials Project"}, {"formula": "Hg4As2I3", "space_group": "Pa-3", "share_of_atoms": 0.273, "formation_energy_eV_per_atom": -0.224, "structure_is_from": "the Materials Project"}, {"formula": "Hg", "share_of_atoms": 0.197}], "energy_above_that_mixture_meV_per_atom": 86}, "notes_on_the_results": {"notes": ["DFT reaches this structure both by itself and after a learned potential has taken the relaxation's first steps. No distortion of lower symmetry was looked for, except any that an order of spins or orbitals brings, so the crystal may be unstable against one.", "The crystal's relaxation moved far from the starting structure.", "Through its 2 As and 1 I, Hg1 shares edges with 2 Hg, and corners with 7 Hg (Hg–As/I–Hg 67 to 180°). Through its 1 As and 2 Cl, Hg2 shares an edge with 1 Hg, and corners with 7 Hg (Hg–As/Cl–Hg 67 to 168°). Through its 1 As, 2 I and 2 Cl, Hg3 shares edges with 4 Hg, and corners with 11 Hg (Hg–I/Cl/As–Hg 84 to 180°).", "The formation energy is relative to solid Hg, grey As, solid I₂ and Cl₂ molecules.", "No lower state came from starting with parallel spins."], "on_the_method": {"known_error": "On compounds with a large volume per atom in our tests, it missed measured formation enthalpies by 0.06 eV per atom and volumes by 1.7% on average. Its competing phases and elements may have used any of our builds. Put on one zero, their energies agreed within 0.13 meV per atom in nine of ten, but about one magnetic run in fifty ended in another state."}}, "run_times": {"relaxation_and_ground_state": ["The learned potential PET-MAD, first guess at the structure, which DFT may not use (11 atoms): 15 s on 4 vCPUs (Intel Xeon).", "r²SCAN+rVV10 single point, 5 runs (11 atoms): from 10 s (36 k-points, spin-polarised) to 18 s (120 k-points, spin-polarised, light settings) on 16 vCPUs (Intel Xeon), summing to 70 s.", "r²SCAN+rVV10 relaxation, 5 runs (11 atoms): from 31 s (45 k-points, 12 steps) to 2.0 min (144 k-points, 11 steps) on 16 vCPUs (Intel Xeon), summing to 6.6 min.", "r²SCAN+rVV10 single point with band energies (11 atoms, 160 k-points, bands at 386 k-points): 39 s on 16 vCPUs (Intel Xeon).", "r²SCAN+rVV10 single point with density of states (11 atoms, 72 k-points, 576-point k-mesh for the density of states): 20 s on 16 vCPUs (Intel Xeon).", "r²SCAN+rVV10+SOC single point with density of states (11 atoms, 72 k-points, 576-point k-mesh for the density of states): 2.0 min on 16 vCPUs (Intel Xeon).", "Together these used 2.9 vCPU-hours."]}}